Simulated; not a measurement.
{"series": "Ions by the loss of CO from Ni(C2H4)(CO)ₙ, in the gas", "what_changes": "the number of CO ligands, n", "about": "These values are gathered from the members' own records, and the series may have further members that aren't given here. A pair of members is compared in the methods that have both. The methods disagree on it if two put it in opposite orders, each by more than any stated margin, and it's otherwise too close to tell if one is within that margin. Signs are counted likewise. A percentage is null where the mean size is within the margin. Agreement between methods doesn't show that they're right.", "quantities": [{"quantity": "the threshold at 0 K of dissociative ionisation, in eV", "methods_and_checks": ["A threshold is the least energy that an electron has to bring for the parts at rest, with no barrier or resonance calculated, and a negative one means that the step gives out energy. Single points in PySCF, in a triple-zeta basis with diffuse functions (quadruple zeta for CCSD(T)), on ωB97X-D3(BJ) structures, with a shared spin–orbit shift and, unless the value is vertical, zero-point energy. A member may never have been made. Each ion has the lowest form that any start reached. Other isomers weren't searched for, and may lie lower. The check that follows covers only the members that are marked as within it. On 16 measured thresholds of dissociative ionisation (of halomethanes, three hydrides and three carbonyls), ωB97M-V is off by a mean of 0.25 eV (2.1%), which passes the limit of 3% that was set beforehand, as do its trends."], "members": [{"member": "e⁻ + Ni(C2H4)(CO) → Ni(C2H4)⁺ + CO + 2 e⁻", "note": "ωB97M-V is 0.82 eV from CCSD(T) for this value, so the main value is unsure. CCSD(T) is unsure, since its triples move it by 1.28 eV for this value.", "ωB97M-V": 8.22, "PBE0-D3(BJ)": 8.58, "r²SCAN-D4": 9.52, "B2GP-PLYP-D3(BJ)": 10.03, "CCSD(T)": 9.04}, {"member": "e⁻ + Ni(C2H4)(CO)2 → Ni(C2H4)(CO)⁺ + CO + 2 e⁻", "note": "ωB97M-V is 0.81 eV from CCSD(T) for this value, so the main value is unsure. CCSD(T) is unsure, since its triples move it by 1.31 eV for this value.", "ωB97M-V": 8.23, "PBE0-D3(BJ)": 8.65, "r²SCAN-D4": 9.65, "B2GP-PLYP-D3(BJ)": 10.25, "CCSD(T)": 9.03}, {"member": "e⁻ + Ni(C2H4)(CO)3 → Ni(C2H4)(CO)2⁺ + CO + 2 e⁻", "note": "ωB97M-V lies 0.40 eV outside the other functionals' range for this value, so the main value is unsure. In smaller compounds of transition metals where it did so, CCSD(T) usually lay towards the others. The double hybrid lies 1.13 eV outside the other functionals' range for this value. Either side may be wrong, as where one determinant describes a species badly.", "ωB97M-V": 7.91, "PBE0-D3(BJ)": 8.31, "r²SCAN-D4": 9.31, "B2GP-PLYP-D3(BJ)": 10.45}], "agreement": {"margin": 0.05, "all methods": {"on_each_member's_sign": {"agree": 3, "disagree": 0}, "on_each_pair's_order": {"agree": 0, "disagree": 2, "too_close_to_tell": 1}}, "PBE0-D3(BJ) against ωB97M-V": {"on_each_member's_sign": {"agree": 3, "disagree": 0}, "on_each_pair's_order": {"agree": 2, "disagree": 0, "too_close_to_tell": 1}, "mean_difference": 0.393, "mean_absolute_difference_as_percent_of_the_mean_size": 4.8, "mean_absolute_difference_in_changes_between_members_as_percent_of_their_mean_size": 18.8}, "r²SCAN-D4 against ωB97M-V": {"on_each_member's_sign": {"agree": 3, "disagree": 0}, "on_each_pair's_order": {"agree": 2, "disagree": 0, "too_close_to_tell": 1}, "mean_difference": 1.37, "mean_absolute_difference_as_percent_of_the_mean_size": 16.9, "mean_absolute_difference_in_changes_between_members_as_percent_of_their_mean_size": 37.5}, "B2GP-PLYP-D3(BJ) against ωB97M-V": {"on_each_member's_sign": {"agree": 3, "disagree": 0}, "on_each_pair's_order": {"agree": 0, "disagree": 2, "too_close_to_tell": 1}, "mean_difference": 2.12, "mean_absolute_difference_as_percent_of_the_mean_size": 26.1, "mean_absolute_difference_in_changes_between_members_as_percent_of_their_mean_size": 228.1}, "CCSD(T) against ωB97M-V": {"on_each_member's_sign": {"agree": 2, "disagree": 0}, "on_each_pair's_order": {"agree": 0, "disagree": 0, "too_close_to_tell": 1}, "mean_difference": 0.81, "mean_absolute_difference_as_percent_of_the_mean_size": 9.8, "mean_absolute_difference_in_changes_between_members_as_percent_of_their_mean_size": null}}}, {"quantity": "the threshold at 0 K of dissociative attachment, with the electron on what remains, in eV", "methods_and_checks": ["A threshold is the least energy that an electron has to bring for the parts at rest, with no barrier or resonance calculated, and a negative one means that the step gives out energy. Single points in PySCF, in a triple-zeta basis with diffuse functions (quadruple zeta for CCSD(T)), on ωB97X-D3(BJ) structures, with a shared spin–orbit shift and, unless the value is vertical, zero-point energy. A member may never have been made. Each ion has the lowest form that any start reached. Other isomers weren't searched for, and may lie lower. Thresholds of attachment aren't checked against measurements."], "members": [{"member": "e⁻ + Ni(C2H4)(CO) → Ni(C2H4)⁻ + CO", "ωB97M-V": 1.67, "PBE0-D3(BJ)": 1.78, "r²SCAN-D4": 2.06, "B2GP-PLYP-D3(BJ)": 2.64, "CCSD(T)": 1.76}, {"member": "e⁻ + Ni(C2H4)(CO)2 → Ni(C2H4)(CO)⁻ + CO", "note": "The double hybrid lies 1.73 eV outside the other functionals' range for this value. Either side may be wrong, as where one determinant describes a species badly. In the reference determinant of CCSD(T), Ni(C2H4)(CO)⁻ is a mixture of spins (⟨S²⟩ is 1.06, against 0.75 for a pure doublet), which makes CCSD(T) and B2GP-PLYP-D3(BJ) less sure.", "ωB97M-V": 1.12, "PBE0-D3(BJ)": 1.19, "r²SCAN-D4": 1.33, "B2GP-PLYP-D3(BJ)": 3.06, "CCSD(T)": 1.32}, {"member": "e⁻ + Ni(C2H4)(CO)3 → Ni(C2H4)(CO)2⁻ + CO", "note": "The double hybrid lies 0.76 eV outside the other functionals' range for this value. Either side may be wrong, as where one determinant describes a species badly.", "ωB97M-V": 0.38, "PBE0-D3(BJ)": 0.28, "r²SCAN-D4": 0.39, "B2GP-PLYP-D3(BJ)": 1.15}], "agreement": {"margin": 0.05, "all methods": {"on_each_member's_sign": {"agree": 3, "disagree": 0}, "on_each_pair's_order": {"agree": 2, "disagree": 1}}, "PBE0-D3(BJ) against ωB97M-V": {"on_each_member's_sign": {"agree": 3, "disagree": 0}, "on_each_pair's_order": {"agree": 3, "disagree": 0}, "mean_difference": 0.0267, "mean_absolute_difference_as_percent_of_the_mean_size": 8.8, "mean_absolute_difference_in_changes_between_members_as_percent_of_their_mean_size": 16.3}, "r²SCAN-D4 against ωB97M-V": {"on_each_member's_sign": {"agree": 3, "disagree": 0}, "on_each_pair's_order": {"agree": 3, "disagree": 0}, "mean_difference": 0.203, "mean_absolute_difference_as_percent_of_the_mean_size": 19.2, "mean_absolute_difference_in_changes_between_members_as_percent_of_their_mean_size": 29.5}, "B2GP-PLYP-D3(BJ) against ωB97M-V": {"on_each_member's_sign": {"agree": 3, "disagree": 0}, "on_each_pair's_order": {"agree": 2, "disagree": 1}, "mean_difference": 1.23, "mean_absolute_difference_as_percent_of_the_mean_size": 116.1, "mean_absolute_difference_in_changes_between_members_as_percent_of_their_mean_size": 90.7}, "CCSD(T) against ωB97M-V": {"on_each_member's_sign": {"agree": 2, "disagree": 0}, "on_each_pair's_order": {"agree": 1, "disagree": 0}, "mean_difference": 0.145, "mean_absolute_difference_as_percent_of_the_mean_size": 10.4, "mean_absolute_difference_in_changes_between_members_as_percent_of_their_mean_size": 20.0}}}]}